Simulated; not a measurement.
{"formula": "NaTl2SnCl5", "space_group": "Cmc2_1", "property": "Mössbauer parameters", "of": {"nucleus": "119Sn"}, "method": {"name": "r²SCAN+rVV10", "program": "dft", "known_error": "In our tests its isomer shifts missed 27 measured ones by 0.12 mm/s on average, and its splittings were typically a quarter off, and too large for tin(II)."}, "notes": ["The parameters are for atoms at rest. Velocities are for the γ ray of 23.87 keV. The splitting has the sign of eQVzz, for the excited level's tabulated quadrupole moment Q of −132 mb (Stone, IAEA, INDC(NDS)-0833, 2021).", "The isomer shift is against CaSnO₃ or SnO₂, from the density at the nucleus by a straight line that is fitted to the measured shifts of 27 sites. How well it ranks similar crystals hasn't been tested.", "Spin–orbit coupling is left out, which can move the gradients at and beside Tl and Sn. In our tests it moved some heavy elements' by next to nothing, and Bi's in Bi₂Se₃ by over half.", "The remaining notes are on the crystal's structure and ground state.", "Without spin–orbit coupling, the gap in r²SCAN+rVV10 of a halide of Tl or Pb is typically about 10% too narrow."], "structure": {"cell": {"a": 4.422, "b": 18.358, "c": 12.722}, "sites": [["Na", "4a", 0, 0.2195, 0], ["Tl", "4a", 0, 0.1152, 0.3417], ["Tl", "4a", 0, 0.1459, 0.7184], ["Sn", "4a", 0, 0.4663, 0.5628], ["Cl", "4a", 0, 0.0759, 0.9516], ["Cl", "4a", 0, 0.2771, 0.3569], ["Cl", "4a", 0, 0.3321, 0.6399], ["Cl", "4a", 0, 0.3641, 0.0203], ["Cl", "4a", 0, 0.4894, 0.2618]], "relaxed_in": "r²SCAN+rVV10", "starting_structure": "a calculated one from the Alexandria database"}, "values": {"sites": {"Sn": {"isomer_shift_mm_per_s": 4.14, "quadrupole_splitting_mm_per_s": -0.56, "Vzz_1e21_V_per_m2": 6.65, "asymmetry": 0.27, "Vzz_axis": "along a"}}}, "ground_state": {"method": "r²SCAN+rVV10", "program": "dft", "energy_above_hull_meV_per_atom": 76, "magnetic_order": "none"}, "notes_on_the_results": {"notes": ["By Löwdin's projections, Sn's valence shell holds 1.92 s and 1.35 p electrons, of which the p orbital along the axis of Vzz holds 0.41 electrons, and the two across it 0.47 each on average. These counts move charge from anions to cations, so they compare only between sites with like neighbours, and to about 0.03 electron. In our tests an imbalance of under 0.2 electron followed the gradient poorly. In a few test crystals an s electron was worth about +3.6 mm/s of shift, and a p electron −0.4."]}, "run_times": {"this_property": ["r²SCAN+rVV10 single point with electric field gradients (18 atoms, 80 k-points): 29 s on 16 vCPUs (Intel Xeon).", "r²SCAN+rVV10 single point (18 atoms, 80 k-points): 51 s on 16 vCPUs (Intel Xeon).", "Together these used 21 vCPU-minutes."]}}